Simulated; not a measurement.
{"formula": "Rb2PdBr4Cl2", "space_group": "I4/mmm", "property": "orbital make-up of the electronic states", "method": {"name": "r²SCAN+rVV10, with Löwdin's projections of the states", "program": "our DFT code", "known_error": "In our tests on 61 crystals, our DFT code and VASP agreed within 0.05 eV on a centre and 1 point on a share nine times in ten, but another choice of orbitals often changes a share by 10 to 60% of itself, and typically moves a centre by 0.1 eV, or by 0.3 for an early metal's d and 0.7 for a metal's p."}, "notes": ["Our DFT code projects the states on free atoms' orbitals, made orthogonal by Löwdin's method, and our own script averages over energy, so counts and shares are approximate.", "A shell's centre is the mean energy of the middle 80% of its filled states, over all its element's atoms, and its marks are the means around their 10% and 90% points. Its count includes its share of the bonds, so a formally empty shell has one too.", "Energies are from the valence-band top, and states are counted down to −12 eV, or −17 for Rb 4p, Br 4p and Cl 3p. A shell may have gaps between its marks, so its centre is a mean and needn't be a level. Weight in a distant band can pull a mark far out, and the centre too.", "The shares of the highest filled and the lowest empty state are means over any states that are degenerate with them. Those within 0.3 eV can differ, since a flatter band nearby can outweigh that state.", "The rest of the states lies in shells that aren't named, such as most elements' outer s, or in no orbital, as between the atoms. Most metals' empty p shells aren't projected on, so their neighbours' counts and shares take in part of that weight.", "These states are calculated without spin–orbit coupling, which would split Br 4p and Rb 4p."], "caution": "The crystal's structure or ground state is in some doubt; see the notes after the results.", "values": {"filled_shells": {"Rb 4p": {"electrons_per_atom": 6.0, "centre_eV": -9.22, "lower_mark_eV": -9.3, "upper_mark_eV": -9.2}, "Pd 4d": {"electrons_per_atom": 8.4, "centre_eV": -3.76, "lower_mark_eV": -4.8, "upper_mark_eV": -1.2}, "Br 4p": {"electrons_per_atom": 5.4, "centre_eV": -1.66, "lower_mark_eV": -4.1, "upper_mark_eV": -0.6}, "Cl 3p": {"electrons_per_atom": 5.5, "centre_eV": -2.11, "lower_mark_eV": -4.4, "upper_mark_eV": -0.8}}, "shares_within_0.3_eV_of_the_valence_band_top_percent": {"Br 4p": 99}, "shares_within_0.3_eV_of_the_conduction_band_bottom_percent": {"Br 4p": 51, "Pd 4d": 35, "Cl 3p": 10, "the rest": 5}, "shares_of_the_highest_filled_state_percent": {"Br 4p": 100}, "shares_of_the_lowest_empty_state_percent": {"Br 4p": 54, "Pd 4d": 37, "Cl 3p": 4, "the rest": 6}}, "structure": {"cell": {"a": 7.169, "c": 10.181}, "sites": [["Rb", "4d", 0, 0.5, 0.25], ["Pd", "2a", 0, 0, 0], ["Br", "8h", 0.2448, 0.2448, 0], ["Cl", "4e", 0, 0, 0.2294]], "relaxed_in": "r²SCAN+rVV10", "starting_structure": "a calculated one from the Alexandria database"}, "ground_state": {"method": "r²SCAN+rVV10", "program": "our DFT code", "energy_above_hull_meV_per_atom": 4, "magnetic_order": "none"}, "notes_on_the_results": {"notes": ["The highest energy at which Rb 4p holds most of the states is −9.12 eV, and the next band begins 4.00 eV above that.", "The remaining notes are on the crystal's structure and ground state.", "In r²SCAN+rVV10, a gap as narrow as this crystal's is often half the real one, or less."]}, "run_times": {"this_property": ["Our DFT code, r²SCAN+rVV10 single point with density of states (9 atoms, 6×6×6 k-mesh, 11×11×11 k-mesh for the density of states): 21 s on 16 vCPUs (Intel Xeon)."]}}